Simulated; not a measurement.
{"material": "amorphous Zr₈₃Ba₁₇ oxide", "nominal_atomic_percent": {"Ba": 6.01, "O": 64.66, "Zr": 29.33}, "how_its_cells_were_made": "The learned potential PET-MAD-S 1.6 cooled 6 melts of about 99 atoms (starting temperature 3700 to 4200 K) at 82 to 91 K/ps, with its pressure corrected to DFT's, to 45% of their starting temperature, and then to 300 K in a few ps. VASP, in r²SCAN+rVV10 without spin, then relaxed each glass's atoms and volume at 0 K. Springs kept the hot anions from pairing. So fast a quench leaves more disorder than a real glass has, and the composition may really crystallise or unmix.", "cell": "Number 6 of 6. One cell's values scatter about the glass's.", "atoms_in_the_cell": {"Ba": 6, "O": 64, "Zr": 29}, "structure": {"method": "A learned potential's quench, last relaxed in r²SCAN+rVV10 by our DFT code.", "cubic_cell_side_angstrom": 11.144, "positions_angstrom": {"Ba": [[1.96, 0.69, 2.25], [5.31, 1.97, 1.57], [3.42, 11.11, 6.19], [1.54, 5.04, 2.14], [7.14, 0.09, 6.53], [2.03, 2.19, 9.5]], "O": [[9.02, 4.78, 8.89], [7.05, 2.0, 3.43], [10.57, 0.86, 2.16], [6.14, 6.62, 9.77], [10.48, 4.61, 6.07], [5.39, 9.98, 7.99], [3.6, 8.62, 4.76], [10.68, 1.19, 4.92], [6.91, 9.05, 1.9], [0.98, 4.52, 9.42], [10.27, 2.3, 7.52], [7.39, 4.94, 6.09], [8.13, 0.06, 2.11], [1.85, 8.79, 10.37], [3.8, 9.72, 2.09], [8.95, 7.39, 5.46], [5.59, 10.65, 4.53], [10.74, 9.54, 9.31], [0.16, 6.53, 0.49], [5.89, 3.47, 10.46], [9.4, 3.15, 2.61], [10.88, 1.2, 10.21], [6.91, 4.88, 3.3], [0.55, 8.37, 6.42], [8.14, 2.44, 5.63], [9.27, 7.39, 10.1], [5.18, 3.28, 6.42], [8.36, 1.94, 0.02], [4.14, 5.49, 4.65], [8.61, 7.16, 1.94], [1.16, 2.81, 0.92], [0.61, 7.03, 8.92], [5.2, 6.97, 6.74], [3.35, 0.75, 0.01], [7.39, 2.87, 8.39], [7.35, 8.06, 7.56], [4.43, 4.55, 1.56], [9.37, 10.1, 7.07], [9.71, 4.31, 0.3], [10.77, 8.52, 3.84], [3.1, 7.71, 7.92], [1.59, 6.75, 4.58], [1.59, 3.51, 4.33], [2.19, 2.39, 6.61], [9.58, 9.52, 0.82], [6.05, 0.29, 10.94], [6.13, 7.45, 4.08], [1.32, 8.86, 1.62], [1.5, 10.34, 4.42], [2.74, 10.49, 8.59], [2.58, 5.24, 6.83], [4.53, 8.89, 10.32], [4.51, 2.83, 4.03], [8.5, 11.01, 9.21], [4.54, 1.42, 8.51], [3.99, 4.49, 9.13], [8.97, 10.42, 4.38], [3.18, 6.36, 10.71], [7.33, 5.26, 0.52], [5.39, 7.04, 1.11], [7.31, 9.07, 10.22], [0.66, 10.92, 7.2], [10.29, 5.65, 3.4], [3.26, 7.12, 2.48]], "Zr": [[0.39, 2.74, 5.79], [3.31, 3.69, 5.4], [7.29, 7.49, 0.38], [10.72, 6.57, 5.07], [10.31, 0.45, 8.45], [8.74, 8.92, 8.77], [8.75, 5.08, 2.21], [4.99, 5.33, 10.88], [9.0, 1.31, 3.52], [6.48, 3.37, 4.69], [1.36, 9.07, 8.28], [10.79, 10.07, 5.46], [3.31, 6.96, 5.92], [10.44, 2.29, 0.81], [5.28, 9.23, 3.35], [10.55, 5.67, 9.95], [8.81, 3.77, 7.07], [5.02, 5.96, 2.86], [5.37, 8.1, 8.5], [1.82, 8.54, 3.55], [7.87, 10.96, 0.09], [7.08, 6.89, 5.82], [0.01, 8.45, 0.02], [8.87, 9.23, 2.68], [7.93, 3.69, 10.32], [3.25, 8.24, 0.63], [5.36, 3.12, 8.41], [4.38, 10.89, 9.81], [2.35, 5.84, 8.82]]}}, "density": {"method": "The volume that VASP's r²SCAN+rVV10 gave after the learned potential's quench.", "known_error": "It was 4% from the measured density (root mean square) in 45 oxide glasses and dense films.", "g_per_cm3": 5.39}, "thermal_conductivity": {"method": "Calculated by the harmonic theory of Allen and Feldman, in r²SCAN+rVV10 without spin, by our plane-wave PAW DFT code. That relaxed the cell's atoms again at its volume, to 0.003 eV/Å, and found its force constants by perturbation theory, at 500 eV and Γ. They were interpolated to 4×4×4 wavevectors, with the long-ranged forces of the Born charges. A mode's diffusivity sums its couplings to the others by the heat flux, and we gave that sum's delta function a Gaussian's standard deviation of 1.1 meV, which is four spacings of the lower half of the modes. The modes have Bose–Einstein statistics, and the structure is frozen at every temperature. Anharmonicity, the long free paths of sound waves, any electrons' heat and a film's interfaces are left out.", "known_error": "It usually reads low, and it failed its check on films. For about 55 bulk oxide glasses at room temperature, it gave a median 0.8 of the measured value, and 0.65 to 1.1 for eight in ten. About a quarter of those were measured as diffusivities, which we multiplied by our own heat capacities. For 19 oxide and nitride films the median was 0.8 too, but that range was 0.5 to 1.6, and it predicted the changes between one laboratory's films no better than assuming none. In–Zn and In–Ga–Zn oxides read 0.45 to 0.75, and no oxide of Hf or Zr could be checked. Other temperatures are nearly unchecked, and the cold values can be much lower still, as Si₃N₄'s was at 100 K.", "at_300_k_w_per_m_k": 0.853, "along_x_y_and_z_at_300_k_w_per_m_k": [0.891, 0.78, 0.887], "by_temperature_w_per_m_k": {"100 K": 0.434, "150 K": 0.602, "200 K": 0.718, "250 K": 0.798, "300 K": 0.853, "400 K": 0.92, "500 K": 0.956, "600 K": 0.978}}, "dielectric_response": {"method": "Perturbation theory in r²SCAN+rVV10 by our DFT code, on a shifted 2×2×2 mesh, with the ions' part from the harmonic modes at Γ. One soft mode can dominate that part in a cell.", "known_error": "These weren't themselves checked against measurements. In 356 oxide cells both constants were a median 2% above those of a method in VASP, whose static constant erred by about 25% against measured oxides. That one was 1.6 to 1.8 times too high for five of nine films with much La or Zr, and only 0.4 to 0.6 of the four highest measured constants, those of Nb₂O₅, SrTa₂O₆, LaLuO₃ and a bismuth borate.", "electronic_dielectric_constant": 4.32, "static_dielectric_constant": 19.9, "mean_born_charges_e": {"Ba": 2.88, "O": -2.53, "Zr": 4.99}}, "run_times": ["r²SCAN+rVV10 relaxation, perturbation theory with a field and Allen–Feldman sums in our DFT code (99 atoms): 555 s on 16 vCPUs (AMD EPYC)."]}